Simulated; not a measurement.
{"formula": "K3Ca2PaTe6", "space_group": "C2/m", "property": "relaxed structure and formation energy", "method": {"name": "r²SCAN+rVV10", "program": "dft", "known_error": "On compounds of Pa to Cm in our tests, with or without rVV10, it missed over 50 measured formation enthalpies by 0.07 to 0.08 eV per atom and 147 volumes by 2.2% on average. Its competing phases and elements may have used any of our builds. Put on one zero, their energies agreed within 0.13 meV per atom in nine of ten, but about one magnetic run in fifty ended in another state."}, "notes": ["A learned potential took the relaxation's first steps, and DFT finished it. No distortion of lower symmetry was looked for, except any that an order of spins or orbitals brings, so the crystal may be unstable against one.", "The values with spin–orbit coupling rest on a further run, with no atom moved. All the others leave it out. With Pa to Cm we haven't tested the coupling's effect on the formation energy against measurement, and it can differ much between functionals and between programs.", "The hull is built from a list of measured and predicted phases of these elements, in the same method. Most of those were relaxed by a learned potential and then loosely by DFT, which in a few left the potential's cell as it was.", "In our tests the cohesive energies of Th to Cm missed by up to 1 eV per atom.", "A label such as K1 counts that element's sites, in the structure's order.", "The formation energy is relative to bcc K, fcc Ca, tetragonal Pa and trigonal Te.", "Our list of phases has no other structure of this formula, so none was compared.", "Few compounds of Pa have been made, so a missing competing phase is likelier than usual.", "Protactinium has no stable isotope, so this crystal is radioactive.", "The gap in r²SCAN+rVV10 is typically 20 to 30% too narrow, by our tests.", "With spin–orbit coupling a gap in r²SCAN+rVV10 is usually too narrow, so it needn't be nearer the real one than the gap without."], "values": {"formation_energy_eV_per_atom": -1.49, "energy_above_hull_meV_per_atom": 0, "cohesive_energy_eV_per_atom": 3.91, "band_gap_eV": 1.49, "gap_is_direct": false, "least_direct_gap_eV": 1.52, "density_g_per_cm3": 4.61, "volume_Å3_per_atom": 35.83, "magnetic_order": "none", "formation_energy_with_spin_orbit_eV_per_atom": -1.495, "band_gap_with_spin_orbit_eV": 1.21, "least_direct_gap_with_spin_orbit_eV": 1.21, "dimensions_of_bonding": 3, "is_polar": false, "nearest_neighbours_Å": {"Pa–Te": 3.02, "Ca–Te": 3.18, "K–Te": 3.45}, "neighbours": {"K1": "6 Te (4 at 3.45 and 2 at 3.59 Å) [KTe₆ octahedron, angles 77 to 103°]", "K2": "6 Te (2 at 3.45, 2 at 3.49 and 2 at 3.54 Å) [KTe₆ octahedron, angles 77 to 101°]", "Ca": "6 Te (4 at 3.18 and 2 at 3.19 Å) [CaTe₆ octahedron, angles 83 to 94°]", "Pa": "6 Te at 3.02 Å [PaTe₆ octahedron]", "Te1": "1 Pa at 3.02 Å, 2 Ca at 3.18 Å and 3 K (2 at 3.49 and 1 at 3.59 Å)", "Te2": "1 Pa at 3.02 Å, 2 Ca at 3.18 and 3.19 Å and 3 K (2 at 3.45 and 1 at 3.54 Å)"}, "lowest_mixture_of_other_formulas": [{"formula": "K3PaTe4", "space_group": "P2/c", "share_of_atoms": 0.667, "formation_energy_eV_per_atom": -1.236, "structure_is_by_analogy": true}, {"formula": "CaTe", "space_group": "Fm-3m", "share_of_atoms": 0.333, "formation_energy_eV_per_atom": -1.927, "structure_is_from": "the Materials Project"}], "energy_above_that_mixture_meV_per_atom": -24}, "structure": {"cell": {"a": 7.849, "b": 13.587, "c": 8.475, "beta": 107.96}, "sites": [["K", "2a", 0, 0, 0], ["K", "4g", 0, 0.3279, 0], ["Ca", "4h", 0, 0.1659, 0.5], ["Pa", "2d", 0, 0.5, 0.5], ["Te", "4i", 0.2549, 0, 0.7139], ["Te", "8j", 0.2295, 0.3411, 0.7122]], "relaxed_in": "r²SCAN+rVV10", "before_relaxation": {"source": "a calculated one from the Alexandria database", "space_group": "C2/m", "cell": {"a": 7.925, "b": 13.726, "c": 8.611, "beta": 107.89}, "sites": [["K", "2a", 0, 0, 0], ["K", "4g", 0, 0.3289, 0], ["Ca", "4h", 0, 0.1662, 0.5], ["Pa", "2d", 0, 0.5, 0.5], ["Te", "4i", 0.2545, 0, 0.7099], ["Te", "8j", 0.2281, 0.3416, 0.7093]]}}, "notes_on_the_results": {"notes": ["Through its 6 Te, Ca shares edges with 3 Ca and 3 Pa. Through its 6 Te, Pa shares edges with 6 Ca. That count leaves out K.", "The relaxed crystal is itself among the listed phases, one from Alexandria.", "No moments survive from a start with parallel spins.", "The band gap is indirect, from Γ to the zone-boundary point k = (0, 1, 0.5). The least direct gap lies at Γ. Here k is in the reciprocal axes of the conventional cell."]}, "run_times": {"relaxation_and_ground_state": ["The learned potential PET-MAD, first guess at the structure, which DFT may not use (12 atoms): 9 s on 4 vCPUs (AMD EPYC).", "r²SCAN+rVV10 single point, 2 runs (12 atoms): 12 s (18 k-points) and 21 s (3×3×3 k-mesh, spin-polarised) on 4 vCPUs (AMD EPYC).", "r²SCAN+rVV10 relaxation, 2 runs (12 atoms): 8 s (3×3×3 k-mesh, 6 steps) and 12 s (100 k-points, 2 steps) on 16 vCPUs (AMD EPYC).", "r²SCAN+rVV10 single point with band energies, 2 runs (12 atoms, 3×3×3 k-mesh): 9 s (bands at 28 k-points) and 13 s (bands at 81 k-points) on 16 vCPUs (AMD EPYC).", "r²SCAN+rVV10+SOC single point with band energies, 2 runs (12 atoms, 18 k-points): 10 s (bands at 11 k-points) and 15 s (with a search for the band edges over many further k-points) on 16 vCPUs (AMD EPYC).", "Together these used 21 vCPU-minutes."]}}